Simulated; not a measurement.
{"formula": "Ba3PbUS6", "space_group": "R-3c", "property": "altermagnetism and spin splitting", "method": {"name": "r²SCAN+rVV10", "program": "dft", "known_error": "Its classing of a given order agreed with a second analysis for all 137 antiferromagnets in our tests, so it is as sure as the calculated order and structure."}, "notes": ["These values belong to the calculated collinear order, which may well not be the real one, and another order would have others.", "The values leave out spin–orbit coupling.", "The remaining notes are on the crystal's structure and ground state.", "A partly filled 5f shell has several states in r²SCAN, and a calculation can end in one that is up to 0.1 eV per atom above the lowest, with another gap and another ranking of the magnetic orders.", "The moments on uranium are the spins alone, without the orbital moment, which opposes the spin and is usually as large or larger. The real moments on uranium, and their order, may be quite different, or they may vanish.", "r²SCAN puts the filled 5f levels of uranium too high and the empty ones too low, so the real gap may be much wider than r²SCAN's.", "With spin–orbit coupling a gap in r²SCAN+rVV10 is usually too narrow, so it needn't be nearer the real one than the gap without.", "r²SCAN+rVV10 can choose the wrong magnetic order, or give one to a crystal that really has none."], "caution": "The crystal's structure or ground state is in some doubt; see the notes after the results.", "structure": {"cell": {"a": 12.245, "c": 14.655}, "sites": [["Ba", "18e", 0.372, 0, 0.25], ["Pb", "6a", 0, 0, 0.25], ["U", "6b", 0, 0, 0], ["S", "36f", 0.0264, 0.1902, 0.3912]], "relaxed_in": "r²SCAN+rVV10", "starting_structure": "a guess, made by putting other elements into another crystal's structure, and relaxing or resizing it with learned potentials"}, "values": {"is_altermagnet": false, "largest_spin_moment_within_a_sphere_μB": 1.89, "best_other_order_less_best_altermagnet_meV_per_magnetic_atom": -17}, "ground_state": {"method": "r²SCAN+rVV10", "program": "dft", "energy_above_hull_meV_per_atom": 0, "magnetic_order": "antiferromagnetic"}, "notes_on_the_results": {"notes": ["In the calculated order, spins are opposed in all of the U–U pairs at 7.33 Å and in 1/3 at 7.48 Å. The real crystal's pattern can be another.", "It isn't an altermagnet, since a translation takes one spin's atoms to the other's, which makes the two spins' bands the same at every k-point. Of the orders that were searched, the best altermagnet lies 17 meV per U higher. That compares the best order of each sort on the structure and k-points of the search's rougher runs, and so leaves out what each gains by relaxing.", "The remaining notes are on the crystal's structure and ground state.", "The ground state's band edges weren't searched for again with spin–orbit coupling, so its gap with that may be too wide."]}}